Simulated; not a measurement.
{"film": "amorphous In–Ga–Zn oxide (In:Ga:Zn = 10:1:1)", "defect": "one added H", "series": "Added H atoms in amorphous In–Ga–Zn oxide (In:Ga:Zn = 10:1:1), from site to site", "method": "Plane-wave PAW DFT in our DFT code, at the one k-point (¼, ¼, ¼) and at the film's own fixed lattice. r²SCAN found the structures, with the middle of a smooth cutoff at 330 eV in the searches and then at 540 eV. HSE06, DD-PBE0 and HISS are single points at those structures, at 510 eV. DD-PBE0 has 1/ε∞ = 0.25 of exact exchange, by the film's calculated ε∞, and HISS is a double range-separated hybrid. An even number of electrons was relaxed without spin, and then tested for a lower magnetic state in r²SCAN, but in the hybrids only at saddles with a narrow gap. \"HSE06, relaxed\" is no single point, but has each structure converged again in HSE06. At each charge DFT relaxed starting structures about the site, and for a full shell that stayed there a learned potential proposed more. The lowest form at the site was taken, which needn't be the lowest in the cell. Where hops were searched, it then settled, step by step, into any lower minimum that it reaches with its electrons kept, either over less than 0.2 eV or, if that minimum is no hop away, by a way no higher than its lowest hop. Values are for the settled form unless they say otherwise. H was searched throughout one sphere, of radius 3.5 Å about an O, so its forms lie at different places. At +1 it's a hydroxyl. At −1 it was searched as H⁻ on metal, and separately as a hydroxyl beside two electrons that metals trap within 4.2 Å of the H, and a level takes the lower of those in each method unless it says otherwise. That second search mostly began by drawing two metals together as the O between them made way. It had no learned potential, hops or settling, so how fast its form arises is unknown, and charge 0 wasn't started from it. A hop moves an O or H by over 1.5 Å to another site, or changes what an H is bonded to. It keeps any trapped electrons at every minimum and saddle on its way, and in r²SCAN has a barrier back of at least 0.15 eV. Its barrier is r²SCAN's highest saddle over the start, with no zero-point energy or correction for images. Where it has several, those within 0.1 eV of that one were tested too, and some lower ones, as where its prefactor is large. Its rate adds the waiting time over any of them that lengthens the wait by a quarter or more in some method. An untested one may still be the slowest. A rate is along that one way, and counts no time in any minimum but the start. A hop's end may fall further. A single hop may be undone, so these aren't the activation energies of diffusion. Climbing-image nudged elastic bands (NEBs) ran towards the likeliest neighbouring minima. A saddle was sought at each hump, and any that converged was relaxed down both sides, until saddles, or NEBs with no hump, joined the two ends, or a few rounds had run. The lowest hops found are given, with each sort of end in turn. Rates are from harmonic transition-state theory with quantum modes and no thermal expansion, times Skodje and Truhlar's tunnelling factor for a parabolic barrier. A prefactor is one saddle's rate divided by exp(−barrier/kT), so it includes the zero-point energy, which the barrier leaves out. Every method's rate has r²SCAN's prefactor, in which any other mode within 15 cm⁻¹ of zero counts as 15. The modes are the whole cell's, at the lower cutoff. Structures and charges are r²SCAN's. In, Ga and Zn count as bonded to O within 2.65, 2.35 and 2.5 Å, and to H within 2.45, 2.2 and 2.25. A bond to O is broken or made if it passes that by 0.15 Å on both sides. Coordinates are in Å from the O, the vacant site, the H or the middle of two H.", "film's_making": "The film is modelled by 7 cubic, periodic and stoichiometric cells of 177 atoms, with no surface and no hydrogen of their own. A learned potential cooled each from a melt, at 30 K/ps from 1,900 to 700 K, at no pressure. Most compositions were cooled more slowly, but those like this one then tend to crystallise. 1 more of this film's cells was dropped for beginning to crystallise. r²SCAN relaxed the cells to zero pressure, though a cube keeps a shear stress of about 1 GPa, and aged them: it put a vacancy (neutral, and +2) or a proton at each O, or a hydride beside each metal atom, relaxed, undid that and relaxed again, and kept any form that was over 0.04 eV lower with no O–O or metal–metal bond. A wider search can still find lower ones. A sputtered or ALD film isn't made so, and its structure may differ.", "known_errors": "At 34 sites r²SCAN's search was repeated with twice the effort and another seed. Of their 50 lowest barriers, 37 stayed within 0.05 eV. The rest moved by a median of 24%, and three several-fold, mostly as the defect began in another form. At the full cutoff and with opposite finite differences, 12 hops' r²SCAN prefactors moved by 0.08 of a decade (root mean square; 20%), but the harmonic approximation itself wasn't tested. Converged again in cells eight times as large, in r²SCAN at the lower cutoff, 61 barriers moved by 0.10 eV (root mean square; 12% of their mean), and most where the defect rearranges the film widely. Nine more had saddles whose filled level lay over r²SCAN's conduction edge or within 0.3 eV of it, and at least four of those ionised. Even with their electrons kept at the defect, the nine fell by 25% on average (17% in HSE06 at those structures), and two by over 75%. At the same structures, 31 r²SCAN barriers differed in VASP by 0.05 eV (root mean square; 6%). Against the RPA at the same structures, 36 barriers of defects with H were on average 12% lower in r²SCAN, and 7 to 8% in HSE06 and DD-PBE0, while HISS's scattered by 12%. For 24 of bare vacancies, the root mean square difference was 5% in HSE06 and DD-PBE0, 10% in r²SCAN and 14% in HISS. ", "lab_check": "We found no measurement of single hops in a film, or of H⁻'s, so only H⁺'s long-range diffusion was tested. For H⁺ in crystalline In₂O₃, HSE06's diffusivity at 450 °C was 6 times the measured one, within our bar of 30 times, but its activation energy was 44% (0.21 eV) too high, which misses our bar of 25%. In amorphous InGaZnO₄, HSE06's diffusivity (a geometric mean of eight cells) was off from four measured ones by a factor of 12 (from the logarithms' root mean square), within the bar of 30, being about 12 times too low at 100 °C and 19 times too high at 400. Its activation energy was 54% (0.44 eV) over the slope through those four, which misses the bar of 25%, and the other methods' were 46 to 68% over. The search was widened after the first comparison, in which HSE06 had a factor of 14 and 61%. The four are from one study, by way of a later paper's figure, of films rich in H whose ratio we took to be 1:1:1, and don't lie on one line: deuterium's slope up to 200 °C is 0.89 eV, and H's from 300 °C is 1.29. In crystalline ZnO, where we set no bar as measured slopes disagree, HSE06's diffusivity at 300 °C was about 85 times two measured ones, which traps may lower. Models of films' anneals and transistors' drift that were built on like calculations have missed their tests against measurements.", "cell": {"atoms": "In60 Ga6 Zn6 O105", "side_Å": 13.35, "film's_density_g/cm³": 6.57}, "site": "cell 5, site 167, an O that was chosen at random, apart from its cell's others", "charges": [{"charge": "+1", "start": {"hydrogen_is": "a hydroxyl", "hydrogen": [{"nearest_O_Å": 0.996, "next_O_Å": 1.51, "between_those_O_Å": 2.47, "nearest_O's_metals": "Zn at 1.93 Å (5 O), In at 2.08 Å (6 O)", "Bader_charge_e": 0.64}]}, "search": "16 relaxations at neighbouring places, 30 NEBs and 42 saddles, after pooling with another search in this cell", "hops": [{"hop": "the proton moves to another O", "saddles_on_the_way": 3, "H_moves_Å": [2.1], "film's_change": {"furthest_move": "O by 1.32 Å", "move_over_0.5_Å": "5 O and 3 In", "bonds_broken": "4 In–O", "bonds_made": "4 In–O"}, "saddle": {"its_unstable_mode_moves_most": "In", "hydrogen": [{"nearest_O_Å": 1.098, "next_O_Å": 1.33, "between_those_O_Å": 2.4, "nearest_O's_metals": "In at 1.99 Å (5 O), In at 2.10 Å (6 O), In at 2.51 Å (6 O)", "Bader_charge_e": 0.62}], "atoms_within_3.5_Å_of_the_moving_H_xyz": "H 0.00 0.00 0.00; O 0.89 0.23 0.60; O -1.20 -0.39 -0.41; In -0.48 -1.43 1.89; In -2.20 1.22 0.53; In -0.72 -0.03 -2.47; O 1.22 1.02 -2.05; O -1.17 0.41 2.32; In 2.53 -0.89 0.44; In 0.76 1.76 2.03; O -0.70 2.72 0.65; O 1.25 -2.45 1.30"}, "end": {"hydrogen_is": "a hydroxyl", "hydrogen": [{"nearest_O_Å": 1.016, "next_O_Å": 1.49, "between_those_O_Å": 2.5, "nearest_O's_metals": "In at 2.13 Å (5 O), In at 2.14 Å (6 O)", "Bader_charge_e": 0.62}]}, "end_over_the_start_eV": {"r²SCAN": 0.66, "HSE06": 0.74, "DD-PBE0": 0.74, "HISS": 0.84, "HSE06, relaxed": 0.75}, "barrier_eV": {"r²SCAN": 0.86, "HSE06": 0.98, "DD-PBE0": 0.98, "HISS": 1.1, "HSE06, relaxed": 0.97}, "barrier's_range_across_methods": {"eV": 0.24, "percent_of_their_mean": 25}, "notes": ["It has no rates, as the start or the saddle has another imaginary mode, or the saddle none."]}, {"hop": "the proton moves to another O", "saddles_on_the_way": 2, "H_moves_Å": [3.07], "film's_change": {"furthest_move": "O by 1.15 Å", "move_over_0.5_Å": "6 O, 2 In and 1 Zn", "bonds_broken": "4 In–O and 1 Zn–O", "bonds_made": "4 In–O"}, "saddle": {"its_unstable_mode_moves_most": "H", "hydrogen": [{"nearest_O_Å": 1.219, "next_O_Å": 1.28, "between_those_O_Å": 2.48, "nearest_O's_metals": "Zn at 2.02 Å (4 O), In at 2.23 Å (5 O), In at 2.25 Å (6 O)", "Bader_charge_e": 0.59}], "atoms_within_3.5_Å_of_the_moving_H_xyz": "H 0.00 0.00 0.00; O 0.62 -0.79 0.70; O -0.65 0.61 -0.91; Zn 1.43 -0.94 -1.15; Ga -2.32 0.60 -0.12; In -0.81 -2.51 0.44; O -0.12 -2.08 -1.72; O 2.21 0.73 -1.53; O -2.52 -1.16 0.34; O 1.45 1.93 1.50; In -0.47 1.91 2.28; In 2.32 -0.05 1.93; In 0.59 1.83 -2.33; O -2.31 1.66 1.34; In -1.28 -0.88 -2.99", "imaginary_wavenumber_cm⁻¹": 1094}, "end": {"hydrogen_is": "a hydroxyl", "hydrogen": [{"nearest_O_Å": 0.983, "next_O_Å": 1.97, "between_those_O_Å": 2.93, "nearest_O's_metals": "Ga at 1.89 Å (4 O), In at 2.32 Å (6 O)", "Bader_charge_e": 0.58}]}, "end_over_the_start_eV": {"r²SCAN": 0.65, "HSE06": 0.83, "DD-PBE0": 0.82, "HISS": 0.95, "HSE06, relaxed": 0.83}, "barrier_eV": {"r²SCAN": 0.98, "HSE06": 1.21, "DD-PBE0": 1.21, "HISS": 1.47, "HSE06, relaxed": 1.22}, "barrier's_range_across_methods": {"eV": 0.49, "percent_of_their_mean": 40}, "zero-point_change_eV": -0.17, "rates": {"100 °C": {"prefactor_THz": 3400.0, "log10_of_the_rate_per_second": {"r²SCAN": 2.3, "HSE06": -0.8, "DD-PBE0": -0.9, "HISS": -4.3, "HSE06, relaxed": -0.9}, "range_in_decades": 6.6, "H's_rate_over_D's": 4.7}, "250 °C": {"prefactor_THz": 780.0, "log10_of_the_rate_per_second": {"r²SCAN": 5.5, "HSE06": 3.2, "DD-PBE0": 3.2, "HISS": 0.8, "HSE06, relaxed": 3.2}, "range_in_decades": 4.7, "H's_rate_over_D's": 2.9}, "400 °C": {"prefactor_THz": 390.0, "log10_of_the_rate_per_second": {"r²SCAN": 7.3, "HSE06": 5.5, "DD-PBE0": 5.5, "HISS": 3.6, "HSE06, relaxed": 5.5}, "range_in_decades": 3.7, "H's_rate_over_D's": 2.3}}}, {"hop": "the proton moves to another O", "saddles_on_the_way": 2, "H_moves_Å": [3.07], "film's_change": {"furthest_move": "O by 1.11 Å", "move_over_0.5_Å": "4 O and 2 In", "bonds_broken": "3 In–O", "bonds_made": "4 In–O"}, "saddle": {"its_unstable_mode_moves_most": "H", "hydrogen": [{"nearest_O_Å": 1.195, "next_O_Å": 1.27, "between_those_O_Å": 2.39, "nearest_O's_metals": "In at 2.11 Å (5 O), In at 2.24 Å (5 O), In at 2.31 Å (6 O)", "Bader_charge_e": 0.59}], "atoms_within_3.5_Å_of_the_moving_H_xyz": "H 0.00 0.00 0.00; O 0.42 1.06 0.36; O 0.07 -1.27 -0.06; In 1.76 -0.54 1.18; Zn 0.52 -1.15 -1.97; In -1.28 1.62 1.48; O -1.68 0.40 -2.22; O 1.38 0.45 -2.46; In 2.07 1.85 -1.05; O -1.58 -0.15 2.64; In -1.54 -2.75 -0.42; Ga -3.05 0.32 -1.04; O -3.05 1.38 0.44; O 1.45 -0.10 3.14; O 3.28 0.93 0.62", "imaginary_wavenumber_cm⁻¹": 1026}, "end": {"hydrogen_is": "a hydroxyl", "hydrogen": [{"nearest_O_Å": 0.981, "next_O_Å": 2.16, "between_those_O_Å": 3.13, "nearest_O's_metals": "In at 2.17 Å (6 O), In at 2.28 Å (5 O), In at 2.44 Å (6 O)", "Bader_charge_e": 0.59}]}, "end_over_the_start_eV": {"r²SCAN": 0.73, "HSE06": 0.85, "DD-PBE0": 0.85, "HISS": 0.95, "HSE06, relaxed": 0.85}, "barrier_eV": {"r²SCAN": 1.06, "HSE06": 1.21, "DD-PBE0": 1.22, "HISS": 1.39, "HSE06, relaxed": 1.21}, "barrier's_range_across_methods": {"eV": 0.33, "percent_of_their_mean": 27}, "zero-point_change_eV": -0.14, "rates": {"100 °C": {"prefactor_THz": 790.0, "log10_of_the_rate_per_second": {"r²SCAN": 0.6, "HSE06": -1.5, "DD-PBE0": -1.5, "HISS": -3.8, "HSE06, relaxed": -1.5}, "range_in_decades": 4.5, "H's_rate_over_D's": 4.5}, "250 °C": {"prefactor_THz": 220.0, "log10_of_the_rate_per_second": {"r²SCAN": 4.2, "HSE06": 2.7, "DD-PBE0": 2.6, "HISS": 1.0, "HSE06, relaxed": 2.7}, "range_in_decades": 3.2, "H's_rate_over_D's": 2.8}, "400 °C": {"prefactor_THz": 120.0, "log10_of_the_rate_per_second": {"r²SCAN": 6.2, "HSE06": 5.0, "DD-PBE0": 5.0, "HISS": 3.7, "HSE06, relaxed": 5.0}, "range_in_decades": 2.5, "H's_rate_over_D's": 2.2}}}, {"hop": "the proton moves to another O", "saddles_on_the_way": 5, "H_moves_Å": [4.39], "film's_change": {"furthest_move": "O by 1.21 Å", "move_over_0.5_Å": "5 O and 2 In", "bonds_broken": "4 In–O", "bonds_made": "5 In–O"}, "saddle": {"its_unstable_mode_moves_most": "H", "hydrogen": [{"nearest_O_Å": 1.205, "next_O_Å": 1.22, "between_those_O_Å": 2.4, "nearest_O's_metals": "Ga at 1.83 Å (4 O), In at 2.14 Å (6 O)", "Bader_charge_e": 0.61}], "atoms_within_3.5_Å_of_the_moving_H_xyz": "H 0.00 0.00 0.00; O 1.06 0.56 -0.11; O -0.94 -0.77 -0.14; In -0.36 -0.21 -2.27; In -0.35 -1.99 1.50; O -1.79 1.90 -0.34; Ga 1.30 2.22 -0.82; Zn -2.67 0.34 0.23; In 2.54 -0.92 -0.53; O 1.08 -1.89 -1.79; O 1.58 -2.41 0.79; O 0.70 1.83 -2.58; O -0.30 -0.84 3.31", "imaginary_wavenumber_cm⁻¹": 759}, "end": {"hydrogen_is": "a hydroxyl", "hydrogen": [{"nearest_O_Å": 0.974, "next_O_Å": 2.04, "between_those_O_Å": 2.88, "nearest_O's_metals": "Ga at 1.87 Å (4 O), In at 2.23 Å (6 O)", "Bader_charge_e": 0.6}]}, "end_over_the_start_eV": {"r²SCAN": 1.06, "HSE06": 1.33, "DD-PBE0": 1.33, "HISS": 1.59}, "barrier_eV": {"r²SCAN": 1.29, "HSE06": 1.52, "DD-PBE0": 1.53, "HISS": 1.79, "HSE06, relaxed": 1.53}, "barrier's_range_across_methods": {"eV": 0.5, "percent_of_their_mean": 33}, "zero-point_change_eV": -0.18, "rates": {"100 °C": {"prefactor_THz": 7200.0, "log10_of_the_rate_per_second": {"r²SCAN": -1.6, "HSE06": -4.7, "DD-PBE0": -4.8, "HISS": -8.4, "HSE06, relaxed": -4.9}, "range_in_decades": 6.8, "H's_rate_over_D's": 3.5}, "250 °C": {"prefactor_THz": 2100.0, "log10_of_the_rate_per_second": {"r²SCAN": 2.9, "HSE06": 0.6, "DD-PBE0": 0.6, "HISS": -2.0, "HSE06, relaxed": 0.5}, "range_in_decades": 4.8, "H's_rate_over_D's": 2.5}, "400 °C": {"prefactor_THz": 1100.0, "log10_of_the_rate_per_second": {"r²SCAN": 5.4, "HSE06": 3.6, "DD-PBE0": 3.6, "HISS": 1.6, "HSE06, relaxed": 3.6}, "range_in_decades": 3.7, "H's_rate_over_D's": 2.1}}, "notes": ["At the end, relaxing in HSE06 led to another structure, with a move of 0.6 Å, so that has no value.", "Its prefactor is unusually large, as the modes are much softer at the saddle. The harmonic rate may be too high, or another of its saddles may limit it."]}]}, {"charge": "−1", "start": {"hydrogen_is": "H on metal", "hydrogen": [{"nearest_O_Å": 2.47, "its_metals": "In at 1.92 Å (4 O), In at 1.97 Å (5 O)", "Bader_charge_e": -0.41}]}, "search": "22 relaxations at neighbouring places, 12 NEBs and 16 saddles", "ionising": "It can give electrons to the conduction band, as it becomes a hydroxyl. In r²SCAN the lowest such way found has its top 0.55 eV over the start. That is only an upper bound, and has no rate, since the band lies well over its true edge at this k-point. That way is lower than any hop that was found at this charge, so in r²SCAN it would probably ionise first.", "hops": [{"hop": "H moves among the metals", "saddles_on_the_way": 2, "H_moves_Å": [2.93], "film's_change": {"furthest_move": "O by 0.74 Å", "move_over_0.5_Å": "1 O", "bonds_made": "2 In–O"}, "saddle": {"its_unstable_mode_moves_most": "H", "hydrogen": [{"nearest_O_Å": 2.265, "its_metals": "In at 1.77 Å (5 O), Zn at 2.06 Å (4 O), In at 2.19 Å (4 O)", "Bader_charge_e": -0.38}], "atoms_within_3.5_Å_of_the_moving_H_xyz": "H 0.00 0.00 0.00; In 1.29 -1.17 -0.32; Zn -0.97 1.12 -1.44; In 0.14 1.66 1.42; O -1.75 1.38 0.40; O 0.18 -0.32 -2.26; O 1.40 -0.02 1.86; O 0.75 -2.64 1.30; In -3.09 -0.39 0.00; O -1.97 -2.31 -0.71; O -1.60 -0.53 2.69; In 0.15 -1.47 2.96; O -2.59 0.17 -2.17; O -0.26 2.76 -2.04; In -1.45 -1.60 -2.71", "imaginary_wavenumber_cm⁻¹": 262}, "end": {"hydrogen_is": "H on metal", "hydrogen": [{"nearest_O_Å": 2.269, "its_metals": "In at 1.79 Å (5 O), In at 2.36 Å (5 O)", "Bader_charge_e": -0.39}]}, "end_over_the_start_eV": {"r²SCAN": 0.35, "HSE06": 0.39, "DD-PBE0": 0.39, "HISS": 0.43, "HSE06, relaxed": 0.39}, "barrier_eV": {"r²SCAN": 0.58, "HSE06": 0.69, "DD-PBE0": 0.69, "HISS": 0.84, "HSE06, relaxed": 0.66}, "barrier's_range_across_methods": {"eV": 0.27, "percent_of_their_mean": 38}, "zero-point_change_eV": -0.06, "rates": {"100 °C": {"prefactor_THz": 300.0, "log10_of_the_rate_per_second": {"r²SCAN": 6.7, "HSE06": 5.1, "DD-PBE0": 5.1, "HISS": 3.1, "HSE06, relaxed": 5.5}, "range_in_decades": 3.6, "H's_rate_over_D's": 1.3}, "250 °C": {"prefactor_THz": 260.0, "log10_of_the_rate_per_second": {"r²SCAN": 8.9, "HSE06": 7.7, "DD-PBE0": 7.7, "HISS": 6.3, "HSE06, relaxed": 8.0}, "range_in_decades": 2.6, "H's_rate_over_D's": 1.3}, "400 °C": {"prefactor_THz": 250.0, "log10_of_the_rate_per_second": {"r²SCAN": 10.1, "HSE06": 9.2, "DD-PBE0": 9.2, "HISS": 8.1, "HSE06, relaxed": 9.4}, "range_in_decades": 2.0, "H's_rate_over_D's": 1.3}}}, {"hop": "H moves among the metals", "saddles_on_the_way": 2, "H_moves_Å": [4.27], "film's_change": {"furthest_move": "O by 0.94 Å", "move_over_0.5_Å": "2 O and 1 In", "bonds_broken": "1 In–O", "bonds_made": "1 In–O"}, "saddle": {"its_unstable_mode_moves_most": "H", "hydrogen": [{"nearest_O_Å": 2.228, "its_metals": "In at 1.77 Å (4 O), In at 2.43 Å (5 O)", "Bader_charge_e": -0.38}], "atoms_within_3.5_Å_of_the_moving_H_xyz": "H 0.00 0.00 0.00; In -1.46 -0.82 -0.57; O 0.97 1.30 -1.53; Zn 2.24 0.38 -0.40; O 1.49 1.14 1.38; In 0.07 -0.04 2.43; O -1.42 -1.37 1.47; In 0.51 2.57 0.08; O -0.05 -2.58 -0.65; O -2.18 1.23 -1.03; Zn 1.59 -2.57 0.58; O 2.98 -1.29 0.27; O 1.19 -1.84 2.44; In -0.78 1.66 -2.75", "imaginary_wavenumber_cm⁻¹": 152}, "end": {"hydrogen_is": "H on metal", "hydrogen": [{"nearest_O_Å": 2.457, "its_metals": "In at 1.96 Å (5 O), In at 2.08 Å (5 O)", "Bader_charge_e": -0.49}]}, "end_over_the_start_eV": {"r²SCAN": 0.41, "HSE06": 0.53, "DD-PBE0": 0.53, "HISS": 0.72, "HSE06, relaxed": 0.53}, "barrier_eV": {"r²SCAN": 1.28, "HSE06": 1.4, "DD-PBE0": 1.41, "HISS": 1.61, "HSE06, relaxed": 1.41}, "barrier's_range_across_methods": {"eV": 0.34, "percent_of_their_mean": 24}, "zero-point_change_eV": -0.06, "rates": {"100 °C": {"prefactor_THz": 67.0, "log10_of_the_rate_per_second": {"HSE06": -5.1, "DD-PBE0": -5.2, "HISS": -8.0, "HSE06, relaxed": -5.2}, "range_in_decades": 2.9, "H's_rate_over_D's": 1.1}, "250 °C": {"prefactor_THz": 54.0, "log10_of_the_rate_per_second": {"HSE06": 0.2, "DD-PBE0": 0.2, "HISS": -1.8, "HSE06, relaxed": 0.2}, "range_in_decades": 2.1, "H's_rate_over_D's": 1.1}, "400 °C": {"prefactor_THz": 49.0, "log10_of_the_rate_per_second": {"HSE06": 3.2, "DD-PBE0": 3.2, "HISS": 1.6, "HSE06, relaxed": 3.2}, "range_in_decades": 1.6, "H's_rate_over_D's": 1.1}}, "notes": ["At the saddle, in r²SCAN, the highest filled level lies over the conduction edge or within 0.3 eV of it, so in a larger cell the band may take its electrons."]}]}], "note_on_the_runs": "A run of rough relaxations has up to four, with the time of all and the steps of the longest.", "run_times": ["rough r²SCAN relaxations of a search, in our DFT code, 9 runs (178 atoms): 229 to 494 s each on 8 vCPUs (AMD EPYC).", "rough r²SCAN bands, with their saddles and descents, in our DFT code, 42 runs (178 atoms): 123 to 4,082 s each on 8 vCPUs (AMD EPYC, Intel Xeon).", "a rough r²SCAN saddle and its descents, in our DFT code, 3 runs (178 atoms): 379 to 663 s each on 4 vCPUs (AMD EPYC, Intel Xeon).", "r²SCAN saddle search and single point, in our DFT code, 7 runs (178 atoms): 302 to 803 s each on 8 vCPUs (AMD EPYC, AMD EPYC 9755, Intel Xeon).", "single points in HSE06, DD-PBE0, HISS, with the search for lower states, in our DFT code, 12 runs (178 atoms): 42 to 117 s each on one H100.", "HSE06 saddle search and single point, in our DFT code, 6 runs (178 atoms): 32 to 42 s each on one H100.", "r²SCAN relaxation and single point, in our DFT code, 6 runs (178 atoms): 183 to 524 s each on 8 vCPUs (AMD EPYC, AMD EPYC 9755, Intel Xeon).", "HSE06 relaxation and single point, in our DFT code, 6 runs (178 atoms): 24 to 43 s each on one H100.", "the whole cell's rough r²SCAN force constants, by finite differences, in our DFT code, 9 runs (178 atoms): 213 to 281 s each on one H100.", "rough r²SCAN relaxations of a search, in our DFT code (178 atoms): 235 s on 4 vCPUs (AMD EPYC).", "single points in r²SCAN, HSE06, DD-PBE0, HISS, with the search for lower states, in our DFT code, 2 runs (178 atoms): 54 to 68 s each on one H100."]}